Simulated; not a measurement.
{"subject": "Segregation of Al in place of Ni to the Σ7 (321)[-111] symmetric tilt boundary of NiAl (CsCl type)", "series": ["Guests in place of Ni at the Σ7 (321)[-111] symmetric tilt boundary of NiAl (CsCl type), in which the guest changes", "Al in place of Ni at the grain boundaries of NiAl (CsCl type), in which the boundary changes"], "method": "Plane-wave PAW r²SCAN, at a cutoff of 480 eV, with no spin–orbit coupling, zero-point energy or entropy. The periodic cell has 204 sites and one guest for every 0.92 nm² of the boundary, 9.1 Å from its images. Its size is fixed, and its second boundary, whose atoms are held, is 13.2 Å away. The learned potential PET-MAD proposed forms at the boundary from 58 starts. r²SCAN relaxed 7 of those forms, mostly the likeliest to be lowest. The perfect crystal, in a cell of 128 sites, was searched likewise. A guest beside a vacancy wasn't tried, and a large one may lie lower there. Relaxations ran to 0.015 eV/Å, looser than the program's default, on 4 k-points with a Gaussian smearing of 0.25 eV. Each energy is a single point on 24 k-points, at a smearing of 0.15 eV, with a search for lower electronic states, extrapolated to no smearing. In those the program solves a few k-points and interpolates to the rest, which isn't its default, and the search's trials take a coarser mesh. The other cells' meshes are about as dense. The other methods are such single points on r²SCAN's lowest structures, scaled to their own volume of NiAl: PBEsol (360 eV, lengths × 0.9993) and RPBE (360 eV, lengths × 1.0186). Neighbours are an element's atoms up to 1.25 times as far as its nearest. A Bader charge is left out where the program warned that the basins are ill-defined. A segregation energy is a form's energy less that of the guest's lowest form in the perfect crystal, so a negative one means that the boundary binds it. Whether the guest would dissolve or precipitate isn't tested.", "known_errors": "In our tests on 6 cases in conducting compounds, twice the area moved the lowest segregation energy by 0.03 eV on average (3% of the mean size, and at most 0.05 eV), and the change in the work of separation by 0.02 eV on average (2% of the mean size, and at most 0.03 eV). Harder searches on other potentials found a form over 0.05 eV lower, in the bulk or at the boundary, in 1 of 20 random cases, and on the faces in 1 of 20. The wider cells were of NiAl, RuAl and TiN, the searches were in those, ZrN and TaN, and neither had a silicide or an antisite.", "lab_check": "Too few measurements could be compared to pass or fail our segregation energies in conducting compounds. Against the only one, a loosely measured free energy in NiAl, r²SCAN bound the guest too strongly, by 438% of the measured size.", "clean_boundary": {"method": "r²SCAN", "crystal": "CsCl type", "sigma": 7, "disorientation_deg": 38.21, "energy_J_m2": 1.101, "excess_volume_A": 0.23, "work_of_separation_J_m2": 3.0, "roomiest_hole_radius_A": 1.91, "roomiest_hole_radius_in_the_bulk_A": 1.6, "repeat_in_coincidence_cells": 1, "found_by": "A search of 787 trials on interatomic potentials, ranked by the learned PET-MAD, varied the grains' slide, the boundary's number of atoms and its repeat, at the crystal's composition. r²SCAN relaxed the lowest candidates, and this is the lowest of those that ended soundly, or the simplest that ties with it."}, "in_the_perfect_crystal": [{"form": "in place of Ni", "r²SCAN": {"site_without_the_guest": {"neighbours": "8 Al at a mean 2.48 Å and 6 Ni at a mean 2.86 Å", "Voronoi_volume_A3": 11.7}, "guest_to_neighbours_A": {"Al": [2.6, 2.6, 2.6, 2.6, 2.6, 2.6, 2.6, 2.6], "Ni": [2.8, 2.8, 2.8, 2.8, 2.8, 2.8]}, "guest_Voronoi_volume_A3": 12.7, "largest_move_of_the_host_A": 0.12, "guest_Bader_charge_e": 0.04}}], "at_the_boundary": [{"form": "in place of Ni, 1.4 Å from the plane (the roomiest site)", "such_places_per_nm2": 3.26, "r²SCAN": {"site_without_the_guest": {"neighbours": "7 Al at a mean 2.55 Å and 5 Ni at a mean 2.90 Å", "Voronoi_volume_A3": 13.3}, "guest_off_that_site_A": 0.39, "guest_to_neighbours_A": {"Ni": [2.46, 2.47, 2.48, 2.88], "Al": [2.51, 2.58, 2.59, 2.61, 2.89, 2.91, 3.09]}, "guest_Voronoi_volume_A3": 14.2, "largest_move_of_the_host_A": 0.33, "segregation_energy_eV": -0.89}}, {"form": "in place of Ni, 2.1 Å from the plane", "such_places_per_nm2": 3.26, "r²SCAN": {"site_without_the_guest": {"neighbours": "7 Al at a mean 2.48 Å and 6 Ni at a mean 2.78 Å", "Voronoi_volume_A3": 11.9}, "guest_off_that_site_A": 0.33, "guest_to_neighbours_A": {"Ni": [2.38, 2.48, 2.62, 2.79], "Al": [2.57, 2.57, 2.63, 2.68, 2.69, 2.76, 2.78, 3.19]}, "guest_Voronoi_volume_A3": 13.1, "largest_move_of_the_host_A": 0.55, "guest_Bader_charge_e": 0.93, "segregation_energy_eV": -0.63}}, {"form": "in place of Ni, 0.5 Å from the plane", "such_places_per_nm2": 3.26, "r²SCAN": {"site_without_the_guest": {"neighbours": "7 Al at a mean 2.48 Å and 6 Ni at a mean 2.80 Å", "Voronoi_volume_A3": 12.1}, "guest_to_neighbours_A": {"Ni": [2.43, 2.53, 2.65, 2.86, 2.94, 2.95], "Al": [2.55, 2.59, 2.62, 2.68, 2.7, 2.71, 2.72]}, "guest_Voronoi_volume_A3": 13.1, "largest_move_of_the_host_A": 0.58, "segregation_energy_eV": -0.52}}, {"form": "in place of Ni, 1.2 Å from the plane", "such_places_per_nm2": 3.26, "r²SCAN": {"site_without_the_guest": {"neighbours": "7 Al at a mean 2.50 Å and 6 Ni at a mean 2.92 Å", "Voronoi_volume_A3": 13.0}, "guest_to_neighbours_A": {"Al": [2.59, 2.61, 2.63, 2.67, 2.76, 2.79, 2.84, 2.96], "Ni": [2.67, 2.73, 2.76, 2.82, 2.92, 3.19]}, "guest_Voronoi_volume_A3": 14.2, "largest_move_of_the_host_A": 0.6, "guest_Bader_charge_e": 0.46, "segregation_energy_eV": -0.47}}, {"form": "in place of Ni, 0.6 Å from the plane", "such_places_per_nm2": 3.26, "r²SCAN": {"site_without_the_guest": {"neighbours": "7 Al at a mean 2.45 Å and 6 Ni at a mean 2.81 Å", "Voronoi_volume_A3": 11.9}, "guest_to_neighbours_A": {"Ni": [2.46, 2.49, 2.68, 2.7, 2.82, 2.96], "Al": [2.49, 2.57, 2.6, 2.6, 2.62, 2.64, 2.83]}, "guest_Voronoi_volume_A3": 12.6, "largest_move_of_the_host_A": 0.63, "segregation_energy_eV": -0.29}}, {"form": "in place of Ni, 3.5 Å from the plane", "such_places_per_nm2": 3.26, "r²SCAN": {"site_without_the_guest": {"neighbours": "8 Al at a mean 2.49 Å and 6 Ni at a mean 2.87 Å", "Voronoi_volume_A3": 11.8}, "guest_to_neighbours_A": {"Al": [2.5, 2.54, 2.55, 2.63, 2.66, 2.67, 2.8, 2.8], "Ni": [2.5, 2.61, 2.63, 3.02, 3.03, 3.11]}, "guest_Voronoi_volume_A3": 12.9, "largest_move_of_the_host_A": 0.58, "segregation_energy_eV": -0.12}}, {"form": "in place of Ni, 1.5 Å from the plane (the tightest site)", "such_places_per_nm2": 3.26, "r²SCAN": {"site_without_the_guest": {"neighbours": "7 Al at a mean 2.41 Å and 5 Ni at a mean 2.71 Å", "Voronoi_volume_A3": 11.2}, "guest_to_neighbours_A": {"Ni": [2.45, 2.49, 2.7, 2.73, 2.94], "Al": [2.48, 2.5, 2.52, 2.6, 2.61, 2.65, 2.65]}, "guest_Voronoi_volume_A3": 12.4, "largest_move_of_the_host_A": 0.63, "segregation_energy_eV": 0.15}}], "lowest_form": {"segregation_energy_eV": {"r²SCAN": -0.89, "PBEsol": -0.94, "RPBE": -0.85}, "agreement": "The methods agree on the sign. In r²SCAN, PBEsol and RPBE the boundary binds the guest. They span 0.09 eV, or 10% of the largest."}, "cohesion": {"method": "The cell is parted at the weakest cut that was found for the clean boundary (others may be as weak) by 13 Å of vacuum, with a dipole correction, and relaxed. The change in the work of separation is the guest's energy on the faces less that in its lowest form at the boundary (Rice and Wang's measure), so a positive one strengthens it and a negative one embrittles it. This is ideal brittle parting, with no plasticity, and it matters only as far as the guest gathers there. r²SCAN relaxed 3 of the potential's forms on the faces.", "lab_check": "Too few measurements could be compared to pass or fail our changes to cohesion in conducting compounds. r²SCAN had the right sign for 0 of 2 guests that mechanical tests find to strengthen NiAl's boundaries, or for 2 of 2 with the guest left where the cut finds it. No other compound was checked.", "with_the_guest_in_its_lowest_form_on_or_just_under_either_face": {"form": "in place of Ni, 0.3 Å beyond the outermost plane of a face that ends in Al and Ni", "r²SCAN": {"site_without_the_guest": {"neighbours": "5 Al at a mean 2.41 Å and 3 Ni at a mean 2.73 Å"}, "guest_off_that_site_A": 0.51, "guest_to_neighbours_A": {"Al": [2.56, 2.68, 2.69, 2.71, 2.72], "Ni": [2.67, 2.81, 3.24]}, "largest_move_of_the_host_A": 0.26, "change_in_work_function_eV": -0.06, "segregation_energy_eV": -1.42}, "change_in_work_of_separation_eV_per_guest": {"r²SCAN": -0.53, "PBEsol": -0.49, "RPBE": -0.38}, "at_this_coverage": {"r²SCAN": {"J_m2": -0.09, "percent_of_the_clean_work": -3.1}}, "agreement": "The methods agree on the sign. In r²SCAN, PBEsol and RPBE it lowers the work of separation of the boundary. They span 0.15 eV, or 28% of the largest."}, "with_the_guest_left_where_that_cut_finds_it": {"form": "0.3 Å beyond the outermost plane of a face that ends in Al and Ni, with one Ni site left empty 1.9 Å away", "r²SCAN": {"site_without_the_guest": {"neighbours": "7 Al at a mean 2.49 Å and 5 Ni at a mean 2.85 Å", "Voronoi_volume_A3": 14.0}, "guest_off_that_site_A": 1.86, "guest_to_neighbours_A": {"Ni": [2.37, 2.41], "Al": [2.59, 2.65, 2.67]}, "largest_move_of_the_host_A": 0.11, "guest_Bader_charge_e": 0.78, "change_in_work_function_eV": -0.11, "segregation_energy_eV": -1.3}, "change_in_work_of_separation_eV_per_guest": {"r²SCAN": -0.41, "PBEsol": -0.4, "RPBE": -0.32}, "at_this_coverage": {"r²SCAN": {"J_m2": -0.07, "percent_of_the_clean_work": -2.4}}, "agreement": "The methods agree on the sign. In r²SCAN, PBEsol and RPBE it lowers the work of this parting, which isn't the easiest. They span 0.09 eV, or 22% of the largest."}}, "structure": {"about": "The lowest form at the boundary, relaxed in r²SCAN, in Å, from the guest outwards. The boundary is normal to z.", "cell": [[8.267, -6.186, 0.0], [6.614, 6.186, 0.0], [0.0, 0.0, 26.488]], "atoms": "Al 0.00 0.00 0.00; Ni 1.31 2.02 -0.49; Ni 1.32 -2.01 0.57; Ni -0.20 1.83 1.66; Al -1.21 2.14 -0.52; Al 0.67 -0.50 2.44; Al -1.21 -2.22 0.59; Al 2.43 -0.21 -0.93; Ni -1.80 -0.45 2.20; Al -2.76 -0.19 -0.84; Al 0.51 -2.26 -1.77; Al 0.43 1.58 -2.62; Al 2.28 1.81 1.66; Al -1.14 -0.58 -3.27; Ni -1.98 -2.36 -1.82; Al -2.67 1.84 1.65; Ni 1.38 -0.61 -3.33; Ni -2.12 1.61 -2.63; Ni 3.12 -0.48 2.28; Al 0.51 4.05 0.55; Ni -0.31 -4.10 -0.49; Al -1.00 1.30 3.87; Ni 2.86 1.63 -2.63; Ni -3.63 2.09 -0.49; Ni -3.59 -2.15 0.56; Ni 2.99 -2.37 -1.85; Al -0.93 -2.64 3.21; Ni -0.30 3.88 -1.81; Al 3.81 2.02 -0.48; Ni 1.48 1.31 3.87; Al 3.79 -2.13 0.57; Ni 1.62 -2.64 3.14; Ni -1.93 4.07 0.62; Al 2.15 -4.13 -0.46; Al 0.63 -4.35 1.66; Ni -0.14 -0.89 4.68; Al 2.15 3.95 -1.74; Al 0.73 3.55 3.18; Al -4.32 -0.44 2.14; Ni 4.85 -0.10 -0.14; Ni -3.57 -0.61 -3.31; Ni -0.36 -2.78 -4.04; Ni -0.40 1.16 -4.83; Ni -1.70 3.57 3.13; Al 3.82 -0.58 -3.31; Ni -5.14 -0.12 -0.29; Al -2.82 4.01 -1.71; Ni -3.36 -2.60 3.10; Al 2.36 -0.88 4.64; Ni -3.49 1.27 3.82; Al -2.61 -0.87 4.60; Ni 4.77 1.85 1.68; Al 2.13 -2.81 -4.09; Ni 1.21 -4.58 -2.62; Al -1.18 3.38 -4.07; Al -4.54 1.54 -2.58; Al 2.11 1.18 -4.88; Al -1.22 -4.65 -2.58; Ni 1.31 3.43 -4.05; Al 3.96 1.31 3.87; Ni -5.14 1.84 1.67; Al -2.83 -2.81 -4.09; Al 0.49 -1.03 -5.59; Al -2.86 1.17 -4.88; Al 4.04 -2.65 3.19; Al 5.59 -0.44 2.22; Ni -1.98 -1.05 -5.62; Ni -0.19 5.71 2.24; Ni -0.18 -4.90 3.84; Ni -0.15 3.10 5.41; Al 0.69 -3.11 5.39; Al 0.67 0.89 6.16; Ni -3.65 3.40 -4.02; Ni 2.97 -1.05 -5.62; Ni -1.82 0.88 6.13; Ni -1.81 -3.08 5.43; Al 2.34 3.11 5.38; Al -2.62 3.09 5.37; Ni 4.84 -0.87 4.60; Ni 4.58 1.17 -4.83; Ni -5.07 -0.87 4.58; Al -6.10 -0.57 -3.27; Ni 3.16 0.90 6.14; Ni 3.15 -3.09 5.42; Al 0.46 -5.01 -4.87; Al 0.47 2.93 -6.36; Al -0.95 5.31 4.61; Al -0.99 -1.31 6.95; Ni 6.35 -0.60 -3.33; Al -5.96 1.29 3.85; Ni 1.49 -1.33 6.93; Al -4.46 -1.03 -5.59; Al -1.18 -3.26 -6.37; Al 7.20 -0.18 -0.80; Al -1.17 0.73 -7.13; Ni 1.30 -3.25 -6.37; Ni -2.01 2.94 -6.36; Ni -5.34 1.16 -4.82; Ni 1.31 0.74 -7.15; Al -4.29 0.88 6.14; Ni 2.95 2.94 -6.37; Ni -0.33 5.14 -5.61; Ni -3.47 -1.32 6.91; Al 5.45 -1.04 -5.59; Ni -0.35 -1.48 -7.86; Ni -3.65 0.73 -7.15; Al 3.78 -3.26 -6.36; Al 3.98 -1.31 6.92; Al 3.79 0.73 -7.13; Al -1.00 2.65 7.69; Ni 1.50 -5.31 6.13; Ni 1.47 2.68 7.66; Al 2.12 -1.47 -7.90; Al 5.63 0.89 6.15; Ni -0.19 -3.52 7.68; Ni -0.12 0.47 8.46; Al 0.67 4.88 6.91; Al -2.84 -1.47 -7.90; Ni -1.81 4.86 6.90; Al 2.35 0.45 8.40; Al 2.30 -3.54 7.69; Al -2.62 0.45 8.40; Ni -3.49 2.67 7.65; Al -2.66 -3.53 7.70; Ni -0.38 2.48 -8.69; Ni 4.61 -1.48 -7.86; Al 2.11 2.48 -8.66; Al -1.19 4.71 -7.90; Al 0.66 -1.76 9.21; Al -6.13 0.73 -7.13; Al 0.45 -3.70 -8.66; Al 0.51 0.31 -9.42; Al -2.85 2.48 -8.66; Ni 6.27 0.73 -7.14; Ni -5.31 -1.48 -7.86; Ni -1.82 -1.79 9.25; Ni -1.96 0.34 -9.44; Ni -2.04 -3.70 -8.69; Ni 4.84 0.47 8.45; Ni -5.08 0.46 8.44; Ni 2.92 -3.70 -8.69; Ni 3.14 -1.79 9.23; Ni 3.01 0.34 -9.44; Al 0.69 -5.74 8.39; Ni -0.17 4.39 9.24; Al 0.61 2.20 10.02; Al -4.30 -1.75 9.20; Al -1.23 -1.93 -10.08; Ni -1.91 2.23 9.96; Ni 1.21 -1.97 -10.14; Al -4.45 0.31 -9.42; Al -2.65 4.43 9.19; Ni 3.05 2.23 9.97; Al -0.95 0.08 10.68; Ni 1.58 0.03 10.64; Ni 1.40 -3.96 9.96; Al -1.04 -3.99 10.03; Al 5.47 0.31 -9.42; Al 3.74 -1.93 -10.08; Al 0.43 4.25 -10.08; Ni -3.75 -1.97 -10.15; Al -4.35 2.20 10.01; Ni -3.38 0.03 10.64; Ni -2.10 4.21 -10.14; Ni 1.35 2.09 -11.02; Al -1.13 2.05 -11.12; Al 4.01 0.08 10.67; Ni -0.33 -0.26 -11.59; Ni -0.22 -2.22 11.46; Ni -6.92 0.34 -9.44; Ni -0.30 -4.09 -11.02; Ni -3.61 2.09 -11.02; Al 2.16 -0.21 -11.59; Al -2.80 -0.21 -11.59; Al 3.83 2.05 -11.12; Al 2.27 -2.32 11.53; Al 2.18 -4.14 -11.12; Al -2.70 -2.32 11.53; Al -5.91 0.08 10.67; Al -1.04 3.87 11.53; Ni 1.43 3.97 11.46; Ni 4.63 -0.26 -11.59; Ni 6.54 0.02 10.64; Ni 4.74 -2.22 11.45; Ni -5.29 -0.26 -11.59; Al 2.19 1.83 12.45; Al 0.62 -0.39 12.76; Al -2.77 1.83 12.45; Ni -1.87 -0.44 12.76; Ni 1.38 -2.40 -12.66; Al -1.05 -2.43 -12.69; Ni -0.38 1.76 12.91; Ni 3.09 -0.44 12.76; Al 0.53 -4.36 12.45; Al 0.60 3.75 -12.69; Ni -1.93 3.78 -12.66; Ni -3.58 -2.40 -12.66; Al -4.34 -0.39 12.76; Al 3.91 -2.43 -12.69; Al 7.12 -0.21 -11.59; Ni 4.58 1.76 12.91; Al 5.58 -0.39 12.76; Ni -5.34 1.76 12.91; Ni -6.83 -0.44 12.76"}, "run_times": ["relaxations with the learned potential PET-MAD, which propose the guest's sites, 3 runs (128 to 204 atoms): 72 to 530 s each on 16 vCPUs (AMD EPYC, Intel Xeon).", "r²SCAN relaxation, 2 runs (128 atoms): 86 to 154 s each on 8 vCPUs (AMD EPYC).", "r²SCAN single point, with a search for lower electronic states, in the DFT code, 6 runs (128 to 204 atoms): 30 to 79 s each on one H200.", "PBEsol stresses of the perfect crystal, for its lattice, in the DFT code (2 atoms): 5 s on 16 vCPUs (AMD EPYC).", "PBEsol single point, with a search for lower electronic states, in the DFT code, 6 runs (128 to 204 atoms): 21 to 34 s each on one H200.", "PBEsol single point, with a search for lower electronic states, in the DFT code (128 atoms): 56 s on 16 vCPUs (AMD EPYC).", "RPBE stresses of the perfect crystal, for its lattice, in the DFT code (2 atoms): 7 s on 16 vCPUs (AMD EPYC).", "RPBE single point, with a search for lower electronic states, in the DFT code, 6 runs (128 to 204 atoms): 18 to 34 s each on one H200.", "RPBE single point, with a search for lower electronic states, in the DFT code (128 atoms): 88 s on 16 vCPUs (AMD EPYC).", "r²SCAN relaxation, 6 runs (204 atoms): 12 to 20 s each on one H200.", "r²SCAN relaxation, 14 runs (204 atoms): 157 to 398 s each on 16 vCPUs (AMD EPYC, Intel Xeon).", "r²SCAN single point, with a search for lower electronic states, in the DFT code, 7 runs (204 atoms): 806 to 1,235 s each on 16 vCPUs (AMD EPYC, Intel Xeon)."]}